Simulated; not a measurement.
{"property": "binding of a point defect to a dislocation", "host": "BN", "host_structure": "zinc-blende", "dislocation": "perfect screw dislocation", "burgers_vector": "1/2⟨110⟩, 2.55 Å long", "line": "⟨110⟩", "form": "another bonding, which relaxed from the start 'shuffle set, in the middle of a six-membered ring' (rings as seen along the line)", "defect": "interstitial O", "series": ["Interstitials at the perfect screw dislocation (glide set) in c-BN, by defect", "Interstitial O at the dislocations of c-BN, by dislocation"], "definition": "The defect's energy in the perfect crystal less that at its best place found at the core, each over the same cell without it, so that a positive value means attraction. The defect is defined by the atoms added and removed, and may take any shape. The main value has the Fermi level at the middle of each method's own gap, and on each side the charge that HSE06 makes stable there, among those found. The cores' own bands keep their filling.", "cell": "A periodic cell of 576 atoms, 10.2 Å long along the line, has two straight dislocations of opposite sign. Each lies 13 Å from the nearest other, and the cell was strained to cancel its mean stress, except along the line. They were begun undissociated, and the cell is too small for widely split partials. One dislocation takes the defect.", "method": "Plane-wave PAW DFT in our DFT code, at 0 K, with no vibrations or spin–orbit coupling. Every run has a cutoff of 330 eV (the middle of its fade, and below the program's default for many elements) and Gaussian smearing of 0.01 eV. r²SCAN relaxed the structures, at its own lattice. The values in HSE06 and a dielectric-dependent r²SCAN hybrid (22.4% exact exchange, which is 1/ε∞ in r²SCAN) are single points on those. Each supercell's energy follows our DFT code's search for lower electronic states, magnetic ones included. The reference is a perfect supercell of 576 atoms with the same length along the line. Forces are under 0.02 eV/Å, at the k-point (¼, ¼, ¼). Charged cells have Kumagai and Oba's correction, with r²SCAN's static permittivity (a mean of 6.9), and the two cells are aligned by the potential at the atoms farthest from the cores. A charge counts only where our own test finds its carriers bound to the defect, and not spread through the cell or along a core. A carrier that only a hybrid's own relaxation would trap is missed.", "search": "At the core the learned potential PET-MAD made 91 relaxations, from unlike hollows and other places and from random leaps. At each charge of the main search another learned potential relaxed 71 starts. In 200 more in all, the interstitial had changed places with a near atom. DFT relaxed 14 structures: the lowest of those, and at other charges its own lowest and some with a bond opened. The perfect crystal was searched likewise, with 17 in DFT.", "known_errors": "This kind of calculation missed its small check against measurements. In Si, r²SCAN binds neutral O 44% and neutral B 90% more strongly than measured, and neutral Au 53% more weakly, though measurements average over sites. A weaker check of sites, mostly against images of nitride alloys, passed with 9 of 10: in eight cases in GaN, AlN and diamond (four from one experiment) r²SCAN puts the solute on the observed side of the core, as its size alone would, and in GaN it picks the dislocation that gathers more Al, but not the one that gathers more Mg. Binding energies in other hosts, and the charge levels, are unchecked. In 15 repeats, a cell with 1.8 times the atoms changed r²SCAN's binding by 0.025 eV (3%) on average, and by up to 0.08 eV (20%) for a charged dopant in GaAs. In 5, a longer line changed it by 0.016 eV (1%) on average. In 29 random cases, two searches from different seeds, one twice as wide and neither with exchanges of atoms, gave main values within 0.05 eV in 25. For a vacancy and an interstitial in SiC they differed by 0.6 and 0.7 eV (19 and 66%). In 6 cases the energy at some charge differed by over 0.1 eV, so the other charges and the levels are less sure. On 67 bindings in 14 semiconductors, r²SCAN in VASP differed by 0.024 eV (2%) on average, and at most by 0.18 eV (43%), for Cu in InP. That leaves out five in which VASP ended in another spin state, and those in which it gave no value. In 58 tests of r²SCAN, PBEsol and RPBE on small cells, these settings gave forces within 0.5% of those at 600 eV with the default cores.", "charge": {"at_the_core": 0, "in_the_perfect_crystal": 0}, "binding_energy_eV": {"r²SCAN": 4.33, "HSE06": 4.42, "dielectric-dependent r²SCAN hybrid": 4.17}, "agreement": "All find attraction. They span 0.25 eV, or 6% of their mean size.", "by_charge": {"+2": {"r²SCAN at the core": "2 B at 1.38 Å, 0.0 μB, but not stable while the clean core is neutral, so the core itself may hold these carriers", "r²SCAN in the perfect crystal": "leaves holes in a band"}, "+1": {"r²SCAN at the core": "2 B at 1.39 Å, 1.0 μB, but not stable while the clean core is neutral, so the core itself may hold these carriers", "r²SCAN in the perfect crystal": "1 N + 2 B at 1.28–1.49 Å, 1.0 μB"}, "0": {"r²SCAN at the core": "2 B at 1.39 Å, 0.0 μB", "r²SCAN in the perfect crystal": "1 N + 2 B at 1.31–1.44 Å, 0.0 μB", "binding_eV": {"r²SCAN": 4.33, "HSE06": 4.42}}, "−1": {"r²SCAN at the core": "3 B at 1.33–1.58 Å, 1.0 μB", "r²SCAN in the perfect crystal": "2 B + 1 N at 1.35–1.64 Å, 1.0 μB, and metastable, as freeing carriers to a band gains 0.84 eV"}, "−2": {"r²SCAN at the core": "3 B at 1.32–1.63 Å, 0.0 μB", "r²SCAN in the perfect crystal": "4 B at 1.47–1.48 Å, 0.0 μB", "binding_eV": {"r²SCAN": 7.6, "HSE06": 7.78}}}, "charge_levels": {"about": "Transitions between the charges that count, in eV above the perfect crystal's valence edge, so with no shallow, hydrogen-like ones. HSE06 has only the charges that r²SCAN makes stable, or nearly so, in or near its gap, at the core or in the crystal. The core's are given only within the window in which the clean core stays neutral, as judged by the clean array's bands and by opening or forming a bond to trap two carriers, with like trials of one.", "r²SCAN": {"crystal's_gap": 5.0, "in_the_perfect_crystal": {"+1/0": 0.9, "0/−2": 4.92}, "window": [1.66, 3.68], "at_the_core": {"0/−1": 3.2, "−1/−2": 3.37}, "binding_eV_with_the_Fermi_level_at_the_window's_ends": [4.33, 5.12]}, "HSE06": {"crystal's_gap": 5.79, "in_the_perfect_crystal": {"+1/0": 1.37, "0/−2": 5.65}, "window": [1.71, 4.51], "at_the_core": {"0/−2": 3.97}, "binding_eV_with_the_Fermi_level_at_the_window's_ends": [4.42, 5.5]}}, "by_place": {"about": "r²SCAN's binding at each unlike place that it relaxed, with the charge 0 there and in the perfect crystal.", "columns": ["x from the core's middle (Å)", "y", "the clean site's volume (% over the crystal's)", "nearest atoms", "binding (eV)"], "rows": [[0.0, 0.0, 7.8, "2 B at 1.39 Å", 4.33], [-1.0, -1.7, 3.6, "1 N + 1 B at 1.34–1.37 Å", 4.03], [-1.7, 0.0, 2.8, "1 N + 2 B at 1.37–1.45 Å", 3.72], [0.0, 0.1, 7.9, "2 B at 1.34–1.38 Å", 3.49], [-1.9, -0.5, 2.8, "1 N + 2 B at 1.34–1.48 Å", 3.36], [-0.8, 2.0, 2.9, "3 B at 1.34–1.55 Å", 3.05]]}, "structures_in_r²SCAN": {"about": "Of the main states. Atoms are given in Å from the guest, with z along the line, and at the core y normal to {111}. The crystal's nearest neighbours are 1.56 Å apart. An interstitial's clean site is the six nearest atoms of the clean cell. A Löwdin charge depends on its basis, and suits only a comparison of the two places.", "clean_core": {"period_ang": 2.55, "in_5.11_ang_of_line": {"rings_of_3_4_5_or_7_atoms": {}, "atoms_without_their_four_usual_neighbours": {"B bonded to 3 N": 2, "N bonded to 3 B": 2}}, "shortest_and_longest_bonds_ang": {"B–N": [1.35, 1.72]}, "least_and_greatest_bond_angle_deg": [99, 122]}, "at_the_core": {"ang_from_the_core's_middle": 0.0, "clean_site's_Voronoi_volume_percent_over_the_crystal's": 7.8, "electron's_potential_energy_at_the_clean_site_over_the_far_atoms'_eV": 0.62, "nearest_atoms": "2 B at 1.39 Å", "host_atoms_that_moved_over_0.3_bonds": 2, "Lowdin_charge_e": -0.46, "moment_added_to_the_cell_muB": 0.0, "atoms": ["O 0.00 0.00 0.00", "B -0.53 0.41 1.22", "B -0.57 0.36 -1.22", "N 0.54 -0.31 1.97", "N 0.47 -0.41 -1.97", "B 1.91 0.23 -1.11", "B 0.45 -1.88 1.11", "N -1.99 -0.21 -1.09", "N -0.50 1.94 1.09", "N -1.93 -0.20 1.52", "N -0.49 1.88 -1.52", "B 1.93 0.25 1.62", "B 0.43 -1.91 -1.62", "N 2.59 -0.31 0.19", "N 1.19 -2.34 -0.19", "N 1.82 1.77 -0.74", "N -1.02 -2.34 0.74", "B 1.00 2.36 0.79", "B -1.87 -1.76 -0.79", "B -2.70 0.31 0.16", "B -1.24 2.43 -0.17"]}, "in_the_perfect_crystal": {"nearest_atoms": "1 N + 2 B at 1.31–1.44 Å", "host_atoms_that_moved_over_0.3_bonds": 1, "Lowdin_charge_e": -0.15, "moment_added_to_the_cell_muB": 0.0, "relaxation_volume_from_the_cell's_pressure_ang3": 10.3, "atoms": ["O 0.00 0.00 0.00", "N -1.07 0.76 0.00", "B 1.14 0.87 0.00", "B -0.44 -1.37 0.00", "N 1.75 0.39 -1.31", "N 1.75 0.39 1.31", "N 0.22 -1.78 -1.31", "N 0.22 -1.78 1.31", "B -1.48 1.04 -1.33", "B -1.48 1.04 1.33", "B 1.69 -1.20 -1.30", "B 1.69 -1.20 1.30", "N 0.89 2.43 0.00", "N -2.00 -1.65 0.00", "N -0.59 0.41 -2.51", "N -0.59 0.41 2.51"]}}, "run_times": ["r²SCAN relaxation of the host alone in the dipole's cell, with a search for lower electronic states, in our DFT code (576 atoms): 15 s on one H100.", "a search of a defect's sites and shapes, with the learned potential PET-MAD, 2 runs (576 atoms): 652 to 1,237 s each on 16 vCPUs (AMD EPYC 9755).", "r²SCAN relaxation of the defect in the dipole's cell, with a search for lower electronic states, in our DFT code, 14 runs (577 atoms): 16 to 49 s each on one H100.", "relaxations with a learned potential, and not DFT, 17 runs (577 atoms): 10 to 48 s each on one shared H100.", "r²SCAN relaxation of the host after the guest has left, in the dipole's cell, with a search for lower electronic states, in our DFT code, 8 runs (576 atoms): 16 to 23 s each on one H100.", "HSE06 single point of the defect in the dipole's cell, with a search for lower electronic states, in our DFT code, 5 runs (577 atoms): 24 to 25 s each on one H100.", "HSE06 single point of the host alone in the dipole's cell, with a search for lower electronic states, in our DFT code (576 atoms): 22 s on one H100.", "r²SCAN relaxation of carriers that the clean core traps, in the dipole's cell, with a search for lower electronic states, in our DFT code, 8 runs (576 atoms): 23 to 86 s each on one H100.", "HSE06 single point of carriers that the clean core traps, in the dipole's cell, with a search for lower electronic states, in our DFT code (576 atoms): 24 s on one H100.", "dielectric-dependent r²SCAN hybrid single point of the defect in the dipole's cell, with a search for lower electronic states, in our DFT code (577 atoms): 30 s on one H100.", "dielectric-dependent r²SCAN hybrid single point of the host alone in the dipole's cell, with a search for lower electronic states, in our DFT code (576 atoms): 36 s on one H100.", "r²SCAN relaxation of the host alone in the perfect supercell, with a search for lower electronic states, in our DFT code (576 atoms): 13 s on one H100.", "r²SCAN relaxation of the defect in the perfect supercell, with a search for lower electronic states, in our DFT code, 17 runs (577 atoms): 14 to 51 s each on one H100.", "HSE06 single point of the defect in the perfect supercell, with a search for lower electronic states, in our DFT code, 3 runs (577 atoms): 23 to 25 s each on one H100.", "HSE06 single point of the host alone in the perfect supercell, with a search for lower electronic states, in our DFT code (576 atoms): 31 s on one H100.", "dielectric-dependent r²SCAN hybrid single point of the defect in the perfect supercell, with a search for lower electronic states, in our DFT code (577 atoms): 29 s on one H100.", "dielectric-dependent r²SCAN hybrid single point of the host alone in the perfect supercell, with a search for lower electronic states, in our DFT code (576 atoms): 41 s on one H100."]}